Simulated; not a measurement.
{"material": "amorphous SiO₂/largely crystalline HfO₂ with an oxide layer of 50% Be and 50% Nb, at 10.9×10¹⁴ cations/cm²", "family": "thinner and thicker dipole layers between amorphous silica and largely crystalline hafnia", "design": {"dopant": "Nb", "codopant": "Be", "share": 50, "cations": 12}, "added_cations_1e14_per_cm2": {"Be": 5.44, "Nb": 5.44}, "method": "Learned potentials made this structure. NEP89 quenched the two films, and PET-MAD relaxed them, and then, with every mass set to 25 u, melted the middle of the stack at 5000 K, held it at 3200 K for 4.5 ps, cooled it to 1400 K in 9 ps and then to 100 K, and relaxed it. r²SCAN at 500 eV (PAW, Γ point, dipole correction) then relaxed it for up to 12 steps, towards 0.12 eV/Å. Atoms tagged 0 stayed where the potentials put them, and those tagged 2 moved as one body. The undoped stacks' and crystalline oxides' values were calculated beforehand in the DFT code, with the same PAW files. A threshold shift is the vacuum step of a blank, which is the same stack with a layer of HfO₂, less this stack's. The blank's layer has as many cations as this one. What HSE06 adds to the blank is taken from a blank with eight. No cell was tested for whether bonds still join the silica to the hafnia.", "check_against_measurements": "At this dose the method failed its check. With La, Al and Y, mean shifts from the blank were 0.37 V off, where predicting no shift gives 0.29, though the three came out in the measured order. From the stack with no layer, which wasn't the check's zero, they were 0.20 V off. The measured values were interpolated or scaled from other doses, and the other elements and quantities are unchecked at this one. No measured shift was compared for Be. No measured shift was compared for Nb.", "limits": "There is no silicon channel, gate metal or fixed charge, and the layer was put at the interface by hand. The potentials have no explicit long-range electrostatics. PET-MAD's energies favour large dipoles more than r²SCAN's do, so it probably exaggerates differences between layers. The slab's free faces can set its gap. The melt's height is fixed by an assumed volume for each oxide, which the added thickness mostly repeats.", "note": "This is one small glass. Its step scatters from glass to glass by 0.6 to 1.2 V, depending on the layer, so only the mean of many is a prediction. A state's shares are as the DFT code divides it among the atoms, and another division would give other shares.", "zero_of_the_shifts": "The blank only adds HfO₂ to HfO₂, which should shift nothing, yet its vacuum step lies 0.41 ± 0.05 V from that of the stack with no layer, for an unknown cause. So the zero of these shifts is unsure by about that much, and those from the blank were mostly more negative than the measured ones. This layer's mean shift is negative from the blank and positive from the stack with no layer, so the calculation doesn't show which way it moves a threshold.", "threshold_shift_of_all_cells_V": {"mean": -0.128, "standard_error": 0.07, "cells": 126, "mean_from_the_stack_with_no_layer": 0.292}, "r2SCAN": {"vacuum_step_hafnia_less_silica_eV": -2.097, "slab_gap_eV": 2.936, "highest_filled_state_shares": {"O": 0.95, "Si": 0.04, "Hf": 0.0, "Be": 0.0, "Nb": 0.0}, "lowest_empty_state_shares": {"O": 0.31, "Si": 0.01, "Hf": 0.03, "Be": 0.0, "Nb": 0.65}, "threshold_shift_V": 0.251, "largest_force_left_eV_per_angstrom": 0.056, "dopants": {"Be": {"effective_coordination_number": 3.28, "oxygen_bond_angstrom": 1.589, "share_of_its_oxygens_on_Si": 0.31, "share_of_its_oxygens_on_Hf": 0.5}, "Nb": {"effective_coordination_number": 4.56, "oxygen_bond_angstrom": 1.916, "share_of_its_oxygens_on_Si": 0.04, "share_of_its_oxygens_on_Hf": 0.76}}, "Si_O_Si_bridges": 43, "oxygens_on_one_Si": 11, "O_O_bonds": 0}, "structure_from_the_learned_potentials": {"cell_angstrom": [10.5, 10.5, 30.0], "elements": "O O Si O O O O Si Si O O Si O O O Si O O Si Si Si O O Si O O O Si O O Si Si O O O O O Si Si O O O Si Si O O Si O O Si O O O O O O O O O Si O Si Si O O O O Si Si O O Si O Hf O Hf O Hf Hf O O Hf Hf O O O O Hf O O O O O O O Hf O Hf O Hf O Hf O O Hf O O Hf O O O Hf O Hf O O O O O Hf O O O Hf O O O O Hf Hf O Hf Hf Hf O O O Hf O O O O O Hf O Be O O O O Nb O O Be O O O Nb Nb O O O O Nb Be Nb O O O O Be O O O Be Nb Be", "tags": "011101000101001110010010000011001100010010101110111010100001101011110111112211121121222211222112111112122111222222221111121112121221121222211222111111111111111111111111111111111", "positions_angstrom": [[2.293, 9.936, 7.305], [7.4, 0.346, 10.466], [4.839, 7.411, 12.056], [4.739, 6.079, 12.983], [10.026, 10.475, 7.51], [8.355, 7.607, 13.931], [7.614, 9.796, 6.201], [3.198, 8.731, 6.71], [0.568, 2.601, 8.778], [3.407, 4.934, 11.094], [9.346, 1.275, 5.413], [3.787, 1.121, 11.24], [1.461, 1.271, 8.786], [9.196, 4.045, 5.544], [5.484, 3.614, 12.33], [6.707, 6.192, 9.831], [7.459, 8.112, 16.582], [6.15, 9.936, 8.357], [1.002, 10.329, 8.204], [7.0, 3.981, 11.833], [3.392, 6.002, 7.586], [3.493, 7.612, 7.863], [9.523, 6.252, 12.159], [0.441, 7.893, 5.91], [5.853, 1.203, 6.395], [0.282, 7.858, 7.552], [1.754, 5.787, 7.653], [6.083, 5.442, 6.852], [8.156, 6.877, 9.882], [4.703, 0.203, 10.28], [0.398, 6.431, 8.362], [9.341, 2.633, 6.334], [6.828, 4.663, 10.367], [3.687, 2.539, 10.432], [2.081, 8.043, 5.638], [0.166, 2.857, 7.236], [4.703, 9.292, 6.228], [3.14, 3.956, 9.831], [6.062, 10.117, 6.74], [10.09, 9.16, 5.329], [3.062, 4.036, 13.51], [6.029, 2.026, 8.856], [2.093, 7.889, 12.749], [9.2, 10.286, 6.105], [0.794, 9.618, 9.691], [1.585, 3.736, 9.388], [0.909, 10.24, 11.196], [9.614, 5.577, 7.766], [10.017, 0.716, 11.54], [4.176, 4.61, 12.526], [9.774, 2.573, 9.737], [6.267, 6.156, 8.295], [2.711, 8.624, 14.121], [4.55, 5.86, 6.385], [2.252, 0.609, 11.445], [10.116, 6.56, 5.398], [7.469, 5.895, 6.079], [5.995, 3.833, 6.856], [8.076, 2.392, 7.313], [6.128, 0.524, 9.55], [5.533, 8.577, 12.961], [9.087, 5.544, 6.19], [9.65, 2.405, 11.347], [3.85, 4.76, 8.556], [8.987, 8.688, 11.467], [2.006, 7.279, 16.29], [5.681, 7.091, 10.716], [9.391, 7.184, 10.867], [6.465, 2.39, 7.338], [8.106, 2.757, 11.787], [0.212, 6.797, 9.929], [8.665, 5.919, 13.597], [6.39, 9.697, 21.015], [7.852, 0.431, 20.363], [4.645, 0.561, 22.662], [8.137, 1.823, 24.241], [0.843, 10.198, 18.9], [1.442, 0.66, 20.525], [1.066, 4.466, 13.497], [6.383, 2.974, 24.67], [7.755, 10.155, 13.012], [8.107, 4.66, 16.686], [9.883, 4.408, 23.138], [9.836, 5.092, 14.366], [4.645, 5.81, 22.656], [9.89, 0.532, 24.615], [1.134, 0.566, 22.657], [4.639, 7.07, 24.238], [3.334, 7.916, 11.697], [7.481, 5.087, 12.869], [9.893, 8.223, 24.668], [8.141, 8.539, 22.854], [4.642, 8.537, 22.849], [6.116, 1.673, 20.397], [9.906, 8.858, 17.486], [4.638, 1.823, 24.241], [6.732, 4.703, 21.041], [4.639, 0.225, 20.409], [1.588, 6.425, 13.118], [6.571, 3.404, 19.542], [2.3, 2.497, 17.4], [1.135, 1.823, 24.24], [0.982, 4.865, 18.918], [1.134, 3.29, 22.848], [1.136, 7.074, 24.234], [3.233, 1.68, 20.052], [8.215, 4.848, 18.956], [1.419, 6.164, 20.645], [6.394, 0.532, 24.612], [4.637, 3.284, 22.846], [2.887, 5.781, 24.6], [9.89, 9.66, 23.141], [8.133, 5.816, 22.657], [2.886, 4.404, 23.136], [8.135, 3.289, 22.85], [1.129, 5.814, 22.654], [3.092, 5.505, 17.998], [9.597, 6.268, 17.084], [10.113, 0.952, 16.69], [6.124, 9.569, 17.143], [2.89, 9.852, 21.038], [2.887, 8.221, 24.666], [8.516, 2.284, 20.028], [2.798, 3.519, 19.202], [8.419, 7.701, 19.104], [6.388, 5.781, 24.614], [4.586, 7.86, 17.194], [6.387, 8.222, 24.671], [5.854, 10.339, 13.684], [6.393, 9.656, 23.143], [8.145, 0.565, 22.659], [9.875, 3.569, 19.424], [8.264, 6.123, 20.566], [6.386, 4.408, 23.14], [5.348, 6.678, 19.923], [9.885, 2.974, 24.668], [2.887, 0.531, 24.608], [8.139, 7.07, 24.242], [2.886, 2.972, 24.666], [3.0, 7.138, 21.006], [9.778, 10.011, 20.846], [1.14, 8.54, 22.844], [9.884, 5.782, 24.61], [2.89, 9.656, 23.141], [7.004, 0.406, 15.702], [7.628, 7.324, 15.281], [1.883, 10.0, 16.517], [1.031, 2.552, 14.578], [10.058, 7.273, 20.9], [1.24, 4.616, 16.078], [1.036, 6.027, 17.235], [0.906, 2.456, 19.899], [0.215, 3.35, 12.089], [8.403, 8.75, 12.927], [4.751, 3.938, 19.054], [6.254, 5.414, 17.357], [1.114, 7.413, 18.929], [8.189, 1.55, 16.62], [3.094, 8.826, 15.91], [7.62, 5.816, 15.175], [9.773, 3.398, 17.374], [4.824, 9.788, 15.501], [9.806, 4.779, 21.025], [0.823, 2.6, 16.34], [0.429, 10.114, 17.298], [10.194, 8.583, 19.408], [4.591, 0.96, 12.685], [4.906, 10.169, 18.554], [0.981, 8.966, 12.217], [8.26, 2.907, 15.418], [8.76, 7.738, 17.444], [7.651, 0.134, 18.311], [7.157, 2.825, 17.626], [2.641, 4.488, 20.97], [8.375, 10.281, 11.45], [4.823, 6.196, 18.197], [4.384, 6.592, 21.206]]}, "structure_after_r2SCAN": {"cell_angstrom": [10.5, 10.5, 30.0], "elements": "O O Si O O O O Si Si O O Si O O O Si O O Si Si Si O O Si O O O Si O O Si Si O O O O O Si Si O O O Si Si O O Si O O Si O O O O O O O O O Si O Si Si O O O O Si Si O O Si O Hf O Hf O Hf Hf O O Hf Hf O O O O Hf O O O O O O O Hf O Hf O Hf O Hf O O Hf O O Hf O O O Hf O Hf O O O O O Hf O O O Hf O O O O Hf Hf O Hf Hf Hf O O O Hf O O O O O Hf O Be O O O O Nb O O Be O O O Nb Nb O O O O Nb Be Nb O O O O Be O O O Be Nb Be", "tags": "011101000101001110010010000011001100010010101110111010100001101011110111112211121121222211222112111112122111222222221111121112121221121222211222111111111111111111111111111111111", "positions_angstrom": [[2.293, 9.936, 7.305], [7.312, 0.333, 10.512], [4.826, 7.398, 12.013], [4.705, 6.097, 12.981], [10.026, 10.475, 7.51], [8.378, 7.604, 13.867], [7.614, 9.796, 6.201], [3.198, 8.731, 6.71], [0.568, 2.601, 8.778], [3.397, 4.94, 11.085], [9.346, 1.275, 5.413], [3.757, 1.126, 11.196], [1.461, 1.271, 8.786], [9.196, 4.045, 5.544], [5.464, 3.629, 12.37], [6.688, 6.119, 9.828], [7.473, 8.137, 16.447], [6.15, 9.936, 8.357], [1.002, 10.329, 8.204], [6.955, 3.956, 11.778], [3.392, 6.002, 7.586], [3.493, 7.612, 7.863], [9.624, 6.236, 12.182], [0.441, 7.893, 5.91], [5.853, 1.203, 6.395], [0.282, 7.858, 7.552], [1.754, 5.787, 7.653], [6.083, 5.442, 6.852], [8.163, 6.729, 9.952], [4.63, 0.197, 10.21], [0.398, 6.431, 8.362], [9.341, 2.633, 6.334], [6.716, 4.565, 10.293], [3.682, 2.551, 10.414], [2.081, 8.043, 5.638], [0.166, 2.857, 7.236], [4.703, 9.292, 6.228], [3.131, 3.962, 9.82], [6.062, 10.117, 6.74], [10.09, 9.16, 5.329], [3.011, 4.063, 13.488], [6.029, 2.026, 8.856], [2.099, 7.915, 12.7], [9.2, 10.286, 6.105], [0.8, 9.614, 9.685], [1.573, 3.741, 9.393], [0.892, 10.256, 11.18], [9.614, 5.577, 7.766], [9.993, 0.716, 11.512], [4.15, 4.624, 12.524], [9.761, 2.571, 9.723], [6.267, 6.156, 8.295], [2.78, 8.665, 14.025], [4.55, 5.86, 6.385], [2.223, 0.635, 11.446], [10.116, 6.56, 5.398], [7.469, 5.895, 6.079], [5.995, 3.833, 6.856], [8.076, 2.392, 7.313], [6.082, 0.524, 9.538], [5.544, 8.579, 12.878], [9.087, 5.544, 6.19], [9.622, 2.407, 11.329], [3.85, 4.76, 8.556], [8.995, 8.654, 11.408], [2.016, 7.359, 16.161], [5.67, 7.037, 10.694], [9.413, 7.135, 10.865], [6.465, 2.39, 7.338], [8.071, 2.743, 11.771], [0.231, 6.784, 9.929], [8.627, 5.919, 13.529], [6.425, 9.833, 20.843], [7.887, 0.553, 20.186], [4.679, 0.717, 22.479], [8.171, 1.979, 24.058], [0.881, 10.282, 18.717], [1.472, 0.76, 20.338], [1.025, 4.529, 13.461], [6.417, 3.13, 24.487], [7.811, 10.137, 12.976], [8.206, 4.704, 16.465], [9.917, 4.565, 22.956], [9.719, 5.044, 14.388], [4.678, 5.967, 22.474], [9.924, 0.688, 24.432], [1.167, 0.722, 22.475], [4.673, 7.226, 24.055], [3.321, 7.898, 11.629], [7.484, 5.158, 12.677], [9.926, 8.38, 24.485], [8.174, 8.695, 22.672], [4.675, 8.694, 22.667], [6.144, 1.79, 20.153], [9.928, 8.933, 17.305], [4.671, 1.979, 24.058], [6.772, 4.82, 20.846], [4.672, 0.34, 20.215], [1.584, 6.476, 13.139], [6.62, 3.534, 19.325], [2.357, 2.608, 17.237], [1.168, 1.98, 24.057], [1.014, 4.959, 18.752], [1.168, 3.446, 22.666], [1.17, 7.23, 24.052], [3.266, 1.779, 19.84], [8.296, 4.936, 18.774], [1.448, 6.279, 20.46], [6.427, 0.689, 24.43], [4.67, 3.441, 22.663], [2.92, 5.937, 24.418], [9.923, 9.817, 22.959], [8.166, 5.972, 22.475], [2.919, 4.56, 22.953], [8.168, 3.445, 22.668], [1.162, 5.97, 22.472], [3.095, 5.565, 17.795], [9.636, 6.337, 16.895], [10.147, 1.001, 16.553], [6.159, 9.602, 17.004], [2.927, 9.982, 20.864], [2.921, 8.377, 24.484], [8.548, 2.401, 19.872], [2.831, 3.622, 19.029], [8.46, 7.773, 18.922], [6.421, 5.937, 24.431], [4.615, 7.883, 17.02], [6.421, 8.379, 24.489], [5.889, 10.348, 13.567], [6.426, 9.812, 22.961], [8.179, 0.722, 22.477], [9.914, 3.661, 19.252], [8.312, 6.218, 20.374], [6.419, 4.564, 22.958], [5.354, 6.779, 19.732], [9.918, 3.131, 24.485], [2.921, 0.688, 24.426], [8.172, 7.227, 24.059], [2.92, 3.129, 24.483], [3.019, 7.26, 20.833], [9.813, 10.132, 20.663], [1.173, 8.697, 22.661], [9.917, 5.938, 24.428], [2.924, 9.813, 22.958], [7.018, 0.433, 15.561], [7.565, 7.332, 15.158], [1.909, 10.08, 16.351], [1.039, 2.542, 14.441], [10.086, 7.408, 20.738], [1.267, 4.672, 15.831], [1.091, 6.055, 17.044], [0.947, 2.561, 19.752], [0.165, 3.37, 12.073], [8.462, 8.747, 12.88], [4.784, 4.079, 18.868], [6.354, 5.483, 17.256], [1.14, 7.5, 18.748], [8.218, 1.571, 16.453], [3.142, 8.896, 15.803], [7.498, 5.825, 15.012], [9.858, 3.475, 17.202], [4.865, 9.828, 15.373], [9.861, 4.894, 20.845], [0.865, 2.619, 16.192], [0.464, 10.169, 17.119], [10.235, 8.674, 19.226], [4.599, 0.972, 12.616], [4.913, 10.204, 18.386], [0.97, 8.986, 12.208], [8.313, 2.892, 15.23], [8.803, 7.789, 17.268], [7.684, 0.21, 18.152], [7.239, 2.917, 17.442], [2.689, 4.616, 20.792], [8.359, 10.262, 11.414], [4.868, 6.214, 18.026], [4.404, 6.719, 21.017]]}, "run_times": ["melt and quench of 2 cells with the learned potential PET-MAD, 64 runs (177 atoms): 2,100 to 5,420 s each on 4 vCPUs (AMD EPYC, Intel Xeon).", "r²SCAN relaxation, 127 runs (177 atoms): 115 to 738 s each on 16 vCPUs (AMD EPYC, Intel Xeon).", "HSE06 single point, 4 runs (177 atoms): 435 to 541 s each on 16 vCPUs (AMD EPYC)."]}